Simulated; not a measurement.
{"formula": "Sc5Ga", "space_group": "Cm", "property": "Bader charges", "method": {"name": "r²SCAN, with Bader's analysis of the density", "program": "our DFT code", "known_error": "In our tests on over 100 crystals, our DFT code's and VASP's mean charges of an element differed by 0.01 e in the median, and by about 0.3 e at most, in perchlorates, where our DFT code's match a calculation with all the electrons."}, "notes": ["Sites are numbered by element in the order of the structure's list, and are given only where an element's atoms differ by 0.05 e or more.", "A Bader charge is not an oxidation state: in a salt it's usually smaller, and in an alloy it also counts how the atoms share the space.", "Our own script averages the atoms' charges, and gives any maximum of the density on a bond between two like atoms of a non-metal or metalloid to those atoms.", "Electrons between the atoms, as in an electride, count as an atom's unless the density has a maximum there.", "The remaining notes are on the crystal's structure and ground state.", "r²SCAN can give a metal moments that are too large, or that the real one lacks, and can choose the wrong order."], "caution": "The crystal's structure or ground state is in some doubt; see the notes after the results.", "structure": {"cell": {"a": 11.614, "b": 3.302, "c": 8.387, "beta": 121.24}, "sites": [["Sc", "2a", 0, 0, 0], ["Sc", "2a", 0.0312, 0, 0.3784], ["Sc", "2a", 0.2655, 0, 0.977], ["Sc", "2a", 0.4674, 0, 0.6661], ["Sc", "2a", 0.7443, 0, 0.3072], ["Ga", "2a", 0.7459, 0, 0.6638]], "relaxed_in": "r²SCAN", "starting_structure": "a calculated one from the Alexandria database"}, "values": {"mean_charges_e": {"Sc": 0.42, "Ga": -2.09}, "charges_of_unlike_sites_e": {"Sc1": -0.69, "Sc2": 0.82, "Sc3": 1.02, "Sc4": 0.7, "Sc5": 0.24}, "mean_basin_volumes_Å3": {"Sc": 21.0, "Ga": 32.6}}, "ground_state": {"method": "r²SCAN", "program": "our DFT code", "energy_above_hull_meV_per_atom": 86, "magnetic_order": "antiferromagnetic"}, "notes_on_the_results": {"notes": ["The remaining notes are on the crystal's structure and ground state.", "Another structure of this formula, one from Alexandria in space group Cmmm, lies 5 meV per atom below the crystal."]}, "run_times": {"this_property": ["Our DFT code, r²SCAN single point with Bader charges (12 atoms, 378 k-points, spin-polarised): 18 min on 16 vCPUs (Intel Xeon)."]}}